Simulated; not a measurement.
{"formula": "Ag0.5Cu1.5CdSiS4", "space_group": "Pmn2_1", "property": "random alloy", "of": {"alloy": "(Ag1-xCux)2CdSiS4", "x": 0.75}, "method": {"name": "r²SCAN on a special quasirandom cell of 128 atoms, at 0 K and without the entropy of mixing; the gap is HSE06's without spin–orbit coupling, self-consistent on one k-point, plus what a dense mesh adds in the end members, and with degenerate band edges averaged", "program": "The DFT code, and icet 4.0 for the arrangement", "known_error": "In our tests on 80 compounds of Cu or Ag, HSE06 missed the measured gap by 0.35 eV on average, and was usually too narrow; in 15 alloys, mostly of tetrahedral semiconductors, its bowing was 0.2 eV off on average."}, "notes": ["The distances are means over each shared site's 4 nearest atoms.", "The formation energy is relative to fcc Ag, fcc Cu, hcp Cd, diamond Si and orthorhombic S₈."], "values": {"band_gap_eV": 2.26, "band_gap_with_spin_orbit_eV": 2.25, "gap_type": "direct", "valence_top_at": "Γ", "conduction_bottom_at": "Γ", "bowing_at_this_x_eV": 0.22, "end_members_gaps_in_this_structure_eV": {"Ag2CdSiS4": 2.2, "Cu2CdSiS4": 2.34}, "mixing_energy_meV_per_atom": 7.6, "interaction_parameter_eV_per_shared_site": 0.162, "formation_energy_eV_per_atom": -0.617, "density_g_per_cm3": 4.37, "volume_Å3_per_atom": 19.84, "volume_above_vegards_law_percent": -0.2, "mean_nearest_neighbour_distances_Å": {"Ag–S": 2.51, "Cu–S": 2.31}}, "structure": {"cell": {"a": 7.656, "b": 6.553, "c": 6.326}, "sites": [[{"Ag": 0.25, "Cu": 0.75}, "4b", 0.2476, 0.1756, 0], ["Cd", "2a", 0, 0.3498, 0.4936], ["Si", "2a", 0, 0.6796, 0.9911], ["S", "2a", 0, 0.366, 0.8958], ["S", "2a", 0, 0.7022, 0.3286], ["S", "4b", 0.2238, 0.8366, 0.8689]], "relaxed_in": "r²SCAN", "starting_structure": "one between the relaxed Ag2CdSiS4 and Cu2CdSiS4, both begun in the structure of Ag2CdSiS4, which is a calculated one from the Materials Cloud three-dimensional crystals database, as copied in the data set Massive Atomic Diversity"}, "ground_state": {"method": "r²SCAN", "program": "dft", "energy_above_hull_meV_per_atom": 8}, "notes_on_the_results": {"notes": ["The structure is the supercell's average, in Ag2CdSiS4's symmetry, and the atoms lie up to 0.29 Å from its sites. A learned potential took the relaxation's first steps, and DFT finished it."]}, "run_times": {"this_property": ["r²SCAN single point, 2 runs (16 atoms): 17 s (36 k-points, spin-polarised) and 30 s (120 k-points) on 4 vCPUs (AMD EPYC).", "r²SCAN relaxation (16 atoms, 36 k-points, 6 steps): 15 s on 16 vCPUs (AMD EPYC).", "r²SCAN single point with band energies (16 atoms, 36 k-points, bands at 66 k-points): 10 s on 16 vCPUs (AMD EPYC).", "r²SCAN single point with band energies (16 atoms, 36 k-points, bands at 4 k-points): 16 s on 4 vCPUs (AMD EPYC).", "The learned potential PET-MAD, first guess at the structure, which DFT may not use (16 atoms): 9 s on 4 vCPUs (Intel Xeon).", "r²SCAN single point, 5 runs (16 atoms): from 23 s (64 k-points) to 31 s (36 k-points, spin-polarised) on 4 vCPUs (Intel Xeon), summing to 2.3 min.", "r²SCAN relaxation, 3 runs (16 atoms): from 18 s (24 k-points, 2 steps) to 32 s (36 k-points, 6 steps) on 4 vCPUs (Intel Xeon), summing to 72 s.", "r²SCAN relaxation (128 atoms, 2×2×2 k-mesh, 4 steps): 2.6 min on 16 vCPUs (Intel Xeon).", "r²SCAN single point with band energies, 2 runs: 17 s (16 atoms, 36 k-points, bands at 72 k-points) and 37 s (128 atoms, 1 k-point, bands at 2 k-points) on 16 vCPUs (Intel Xeon).", "r²SCAN single point with band energies, 3 runs (16 atoms): from 9 s (36 k-points, bands at 4 k-points) to 30 s (8 k-points, bands at 2 k-points) on 4 vCPUs, summing to 53 s.", "The learned potential PET-MAD, relaxations of the shaken end members, with the choice of their supercell (128 atoms): 89 s on 4 vCPUs (AMD EPYC).", "HSE06 single point with band energies, 4 runs (16 atoms, bands at 2 k-points): from 25 s (36 k-points) to 71 s (8 k-points) on 16 vCPUs (Intel Xeon), summing to 3.1 min.", "icet and the learned potential PET-MAD, search for a special quasirandom structure, and its relaxation to start DFT from (128 atoms): 2.2 min on 4 vCPUs (AMD EPYC).", "r²SCAN+SOC single point with band energies, 2 runs (16 atoms, 8 k-points, bands at 2 k-points): 67 to 72 s each on 4 vCPUs (Intel Xeon).", "HSE06 single point with unfolded bands (128 atoms, 1 k-point, bands at 2 k-points): 45 min on 32 vCPUs (Intel Xeon).", "Together these used 27 vCPU-hours.", "Its runs, timed or not, include those on its pure end members."]}}